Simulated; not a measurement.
{"formula": "SrCuAs", "space_group": "P6_3/mmc", "property": "vacancy", "of": {"defect": "As vacancy", "charge": 0}, "method": {"name": "r²SCAN supercell, relaxed in a fixed cell", "program": "dft", "known_error": "In 25 pure metals the vacancy's energy was 0.3 eV from the measured one on average and up to 1.1 eV off, and five vacancies other than O's in compounds with a gap were 0.2 to 1.1 eV too low; no alloy or metallic compound was checked, and of magnetic compounds only two oxides, whose O vacancies were 0.3 and 0.9 eV too high."}, "notes": ["It is in a supercell of 60 atoms that repeats every 11.2 Å.", "In the compound the chemical potential of As is at most its element's, and wherever it is lower, the vacancy costs less by as much.", "This functional tends to spread electrons that may really be localised, with a distortion and a deep level, and no starting structure was made to localise a single one.", "Only the neutral defect was calculated, though in a crystal with a gap a charged one may cost less."], "caution": "Some of these results are doubtful; see the notes after them.", "structure": {"cell": {"a": 4.248, "c": 8.566}, "sites": [["Sr", "2a", 0, 0, 0], ["Cu", "2c", "1/3", "2/3", 0.25], ["As", "2d", "1/3", "2/3", 0.75]], "relaxed_in": "r²SCAN", "starting_structure": "a calculated one from the Materials Project"}, "values": {"formation_energy_with_its_atom_put_in_its_element_eV": 4.3, "the_same_with_no_atom_moved_eV": 4.44, "element_as": "black As (space group Cmce, not its usual form)", "change_of_net_moment_muB": null}, "ground_state": {"method": "r²SCAN", "program": "dft", "energy_above_hull_meV_per_atom": 0, "magnetic_order": "none"}, "notes_on_the_results": {"notes": ["Relaxing moves the nearest atoms: 3 Cu by 0.19 Å outwards on average.", "It has no moment in this cell, where both spins share an odd number of electrons equally, though a lone vacancy would have at least one unpaired. The crystal's gap in r²SCAN is 0.11 eV, and the vacancy leaves 1.0 electrons in the conduction band or near it. Electrons or holes crowd the band of so small a cell, and an estimate of that, 0.10 eV, has been taken off the energy. Even so, the vacancy's energy can lie 0.5 eV from a lone one's.", "A learned potential (PET-OMat) gave DFT its first guess, and found no other low minimum by pushing the atoms around this vacancy.", "The remaining notes are on the crystal's structure and ground state.", "In r²SCAN, a gap as narrow as this crystal's is often half the real one, or less."]}, "run_times": {"this_property": ["The learned potential PET-OMat, relaxations of a supercell with a vacancy (59 atoms, 1 defect position): 38 s on 16 vCPUs (AMD EPYC).", "r²SCAN relaxation in a fixed cell, 2 runs (8 k-points): 36 s (60 atoms, 4 steps) and 59 s (59 atoms, 5 steps) on 16 vCPUs (AMD EPYC).", "r²SCAN single point, 4 runs (59 atoms): from 33 s (8 k-points) to 1.9 min (36 k-points) on 16 vCPUs (AMD EPYC), summing to 5.7 min.", "r²SCAN single point, 2 runs (6 atoms): 12 s (80 k-points) and 21 s (360 k-points) on 4 vCPUs (AMD EPYC).", "Together these used 2.1 vCPU-hours.", "Its runs, timed or not, include those on the perfect crystal, but not any shared ones behind its element's energy."]}}